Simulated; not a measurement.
{"formula": "BaInF5", "space_group": "Immm", "property": "spin–orbit splittings at the band edges", "method": {"name": "r²SCAN with spin–orbit coupling", "program": "dft", "known_error": "In our tests on 11 semiconductors with no atom heavier than tellurium, r²SCAN's split-off energies were typically 5% under the measured ones (in Carrier and Wei, arXiv:cond-mat/0403409), while its gaps are usually too narrow, and its spin splittings have had only one test against measurement (Sakano et al., arXiv:1205.3005)."}, "notes": ["The bands, and so the gap, were made self-consistent with spin–orbit coupling, with no atom moved.", "The crystal has an inversion, which with time reversal keeps every level twofold, so no band's spins are split.", "Coordinates of k are in the reciprocal axes of the conventional cell.", "The remaining notes are on the crystal's structure and ground state.", "The gap of a halide in r²SCAN is typically 25 to 35% too narrow, by our tests."], "caution": "The crystal's structure or ground state is in some doubt; see the notes after the results.", "values": {"r²SCAN_gap_without_the_coupling_eV": 5.94, "r²SCAN_gap_with_the_coupling_eV": 5.93, "valence_top_at": "zone-boundary point k = (0.5, 0, 0.5)", "conduction_bottom_at": "Γ", "valence_spin_splitting_meV": 0, "valence_spin_splitting_coefficient_α_eV_Å": 0, "conduction_spin_splitting_meV": 0, "conduction_spin_splitting_coefficient_α_eV_Å": 0}, "structure": {"cell": {"a": 4.28, "b": 7.23, "c": 9.12}, "sites": [["Ba", "2a", 0, 0, 0], ["In", "2c", 0.5, 0.5, 0], ["F", "2d", 0.5, 0, 0.5], ["F", "4h", 0, 0.2887, 0.5], ["F", "4i", 0, 0, 0.2775]], "relaxed_in": "r²SCAN", "starting_structure": "a calculated one from the Alexandria database"}, "ground_state": {"method": "r²SCAN", "program": "dft", "energy_above_hull_meV_per_atom": 81, "magnetic_order": "none"}, "notes_on_the_results": {"notes": ["Without the coupling, neither edge is a threefold level that lies clear of the other bands, so no split-off energy is given.", "The remaining notes are on the crystal's structure and ground state.", "Another structure of this formula, one from the Materials Project in space group P2_1/c, lies 60 meV per atom below the crystal."]}, "run_times": {"this_property": ["r²SCAN+SOC single point with band energies (7 atoms, 72 k-points, with a search for the band edges over many further k-points): 10 s on 16 vCPUs (AMD EPYC)."]}}